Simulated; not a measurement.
{"formula": "Al(SH)S", "space_group": "Cmc2_1", "property": "one free layer's structure and bands, and the energy to peel it off the crystal", "method": {"name": "r²SCAN+rVV10, with HSE06 for the gap that is marked so", "program": "dft", "known_error": "In our tests its exfoliation energies lay within the wide scatter of measurements for three crystals and 35% under the one measurement for a fourth, the gaps of 11 monolayers were on average a fifth narrower than tunnelling spectra give on a substrate (which itself narrows them), and the ionisation energies of three dichalcogenides were within 0.15 eV of the usual values on a substrate, so that with the narrow gaps their affinities came out 0.4 to 0.6 eV too large, while wide-gap BN's ionisation energy was 1.5 eV too small. Those tests were all without HSE06."}, "notes": ["The layers touch through hydrogen atoms and may be held by hydrogen bonds, which hold none of the crystals in our tests.", "The layer's values leave out spin–orbit coupling.", "The shortest contact between the crystal's layers is H–S.", "The layer was relaxed with about 14 Å of vacuum between its images, keeping its symmetry, and wasn't tested for distortions or unstable vibrations. Its cell is converged to about 0.3% by its stress, with any steps made between relaxations in fixed cells.", "The space group and the ground state are the bulk crystal's, as are the sizes of the errors in the later notes, though their warnings about the method hold for the layer too.", "The remaining notes are on the crystal's structure and ground state.", "The gap in r²SCAN+rVV10 is typically 20 to 30% too narrow, by our tests."], "caution": "Some of these results are doubtful; see the notes after them.", "values": {"exfoliation_energy_meV_per_Å2": 13.0, "exfoliation_energy_meV_per_atom": 27, "exfoliation_energy_from_a_better_stacking_meV_per_Å2": 18.7, "layer_band_gap_eV": 2.39, "layer_gap_is_direct": true, "layer_valence_top_at": "Γ", "layer_conduction_bottom_at": "Γ", "layer_band_gap_hse06_eV": 2.9, "layer_ionisation_energy_eV": 5.64, "layer_electron_affinity_eV": 3.25, "layer_magnetic_order": "none", "layer_thickness_between_outermost_nuclei_Å": 6.02, "layer_strain_when_freed_percent": {"least": -0.5, "greatest": 0.0}, "layer_spacing_in_the_crystal_Å": 8.27, "shortest_contact_between_layers_Å": 2.82}, "structure": {"free_layer": {"layer_group_in_its_standard_setting": "pm2_1n", "cell": {"a": 3.457, "b": 4.824, "gamma": 90.0}, "columns": ["element", "x", "y", "height_Å"], "atoms": [["Al", 0.5, 0.4988, -0.992], ["Al", 0.0, 0.9988, 0.992], ["H", 0.0, 0.7431, -3.011], ["H", 0.5, 0.2431, 3.011], ["S", 0.0, 0.4742, -2.65], ["S", 0.5, 0.9974, -0.706], ["S", 0.0, 0.4974, 0.706], ["S", 0.5, 0.9742, 2.65]], "relaxed_in": "r²SCAN+rVV10"}, "bulk_crystal": {"cell": {"a": 3.456, "b": 16.533, "c": 4.846}, "sites": [["Al", "4a", 0, 0.1908, 0], ["H", "4a", 0, 0.4347, 0.2621], ["S", "4a", 0, 0.2069, 0.502], ["S", "4a", 0, 0.4093, 0.5264]], "relaxed_in": "r²SCAN+rVV10", "starting_structure": "a calculated one, made by putting other elements into a structure from the Materials Project or the Crystallography Open Database and relaxing it with the learned potential PET-OMat"}}, "ground_state": {"method": "r²SCAN+rVV10", "program": "dft", "energy_above_hull_meV_per_atom": 15, "magnetic_order": "none"}, "notes_on_the_results": {"notes": ["By an estimate from runs of rigid layers, whose atoms were then relaxed, the crystal would gain 5.7 meV/Å² by sliding its layers to another stacking.", "Where the edges lie is less sure than the gap, since other valleys may come close.", "In HSE06, by the DFT code, at the same positions and without spin–orbit coupling, the layer's gap is 2.90 eV, direct or nearly so. The crystal's gap in HSE06 is 2.83 eV."]}, "run_times": {"this_property": ["r²SCAN+rVV10 single point, 27 runs (8 atoms): from 5 s (35 k-points, cell with vacuum) to 15 s (140 k-points) on 4 vCPUs, summing to 4.3 min.", "r²SCAN+rVV10 relaxation in a fixed cell, 5 runs (8 atoms): from 7 s (35 k-points, cell with vacuum, 4 steps) to 20 s (140 k-points, 3 steps) on 4 vCPUs, summing to 53 s.", "r²SCAN+rVV10 single point with band energies (8 atoms, 35 k-points, bands at 63 k-points, cell with vacuum): 8 s on 16 vCPUs (AMD EPYC).", "r²SCAN+rVV10 single point with band energies (8 atoms, 35 k-points, bands at 8 k-points, cell with vacuum): 8 s on 4 vCPUs (AMD EPYC).", "HSE06 single point with band energies, 2 runs (8 atoms): 9 s (100 k-points, bands at 1 k-point) and 13 s (30 k-points, bands at 3 k-points) on 16 vCPUs (AMD EPYC).", "Together these used 29 vCPU-minutes."]}}